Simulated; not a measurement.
{"formula": "Fe3Ni3Pt2", "space_group": "Pmmm", "property": "magnetic moments under pressure", "method": {"name": "r²SCAN, from cells of slightly less and more volume with the shape and atoms relaxed, at 0 K", "program": "dft", "known_error": "In our tests of r²SCAN on three strongly magnetic metals, the net moment's fall with pressure was within 12% of the measured one in two of them, but three times too small in YFe₂, and in 29 crystals whose d ln m/d ln V was 1 or more, another meta-GGA found no magnetic order in half, and typically differed by a factor of two in the rest."}, "notes": ["The values leave out spin–orbit coupling.", "The remaining notes are on the crystal's structure and ground state.", "r²SCAN puts the magnetic metals Cr, Fe and Co too low in energy beside many of their compounds, so one that has been made can seem unstable, most of all where that element is among its competing phases.", "r²SCAN can give a metal moments that are too large, or that the real one lacks, and can choose the wrong order."], "structure": {"cell": {"a": 3.665, "b": 3.678, "c": 7.381}, "sites": [["Fe", "1a", 0, 0, 0], ["Fe", "1c", 0, 0, 0.5], ["Fe", "1f", 0.5, 0.5, 0], ["Ni", "1h", 0.5, 0.5, 0.5], ["Ni", "2s", 0.5, 0, 0.2553], ["Pt", "2r", 0, 0.5, 0.2527]], "relaxed_in": "r²SCAN", "starting_structure": "a calculated one from the Alexandria database"}, "values": {"log_moment_slope_with_log_volume": 0.51, "hydrostatic_bulk_modulus_GPa": 209}, "ground_state": {"method": "r²SCAN", "program": "dft", "energy_above_hull_meV_per_atom": 2, "magnetic_order": "ferromagnetic"}, "notes_on_the_results": {"notes": ["With 2% less and more volume (steps of 0.02 in ln V), and the shape and atoms relaxed, in the same magnetic order, the pressure changes by +4.36 and −3.99 GPa, which is a bulk modulus of 209 GPa. Each 1% of volume changes a by 0.37%, b by 0.34% and c by 0.29%.", "The integral of the spin density's size, which is 1.74 μB per atom, changes by −1.08% when squeezed and by +0.97% when stretched, so d ln m/d ln V is 0.51. The net moment changes by −0.123 and +0.105 μB per formula unit."]}, "run_times": {"this_property": ["r²SCAN relaxation in a fixed cell, 6 runs (8 atoms, 900 k-points, spin-polarised): from 18 s (2 steps) to 34 s (3 steps) on 16 vCPUs (AMD EPYC), summing to 2.5 min."]}}